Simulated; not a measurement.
{"formula": "TaP", "space_group": "I4_1md", "property": "electric field gradients and quadrupole couplings", "method": {"name": "r²SCAN", "program": "dft", "known_error": "In our tests on 74 crystals, 83 quadrupole couplings of various elements lay typically 10% from the measured ones, and within 25% four times in five, though small ones can be far off."}, "notes": ["The gradients are for atoms at rest. Vzz is the tensor's principal value of largest size. A coupling is the size of eQVzz/h, for the isotope's tabulated quadrupole moment Q (Stone, IAEA, INDC(NDS)-0833, 2021).", "Spin–orbit coupling is left out, which can move the gradients at and beside Ta. In our tests it moved some heavy elements' by next to nothing, and Bi's in Bi₂Se₃ by over half."], "caution": "Some of these results are doubtful; see the notes after them.", "structure": {"cell": {"a": 3.324, "c": 11.391}, "sites": [["Ta", "4a", 0, 0, 0], ["P", "4a", 0, 0, 0.4168]], "relaxed_in": "r²SCAN", "starting_structure": "a calculated one from the Materials Project"}, "values": {"sites": {"Ta": {"Vzz_1e21_V_per_m2": -3.11, "asymmetry": 0.02, "Vzz_axis": "at right angles to c", "isotope": "181Ta", "quadrupole_coupling_size_MHz": 239, "highest_NQR_line_MHz": 51.1}, "P": {"Vzz_1e21_V_per_m2": 0.9, "asymmetry": 0.06}}}, "measured": ["The measured asymmetry of the field gradient of its Ta atoms is 0.423, at 4.2 K, by nuclear quadrupole resonance, on a powder (Yasuoka et al., arXiv:1611.07311, 2016)."], "ground_state": {"method": "r²SCAN", "program": "dft", "energy_above_hull_meV_per_atom": 0, "magnetic_order": "none"}, "notes_on_the_results": {"notes": ["By Löwdin's projections, Ta's d orbitals hold 4.19 electrons, and dxy + dx²−y² − (dxz + dyz)/2 − dz² is −0.01, with z along the axis of Vzz. These counts move charge from anions to cations, so they compare only between sites with like neighbours, and to about 0.03 electron. A positive imbalance makes Vzz more positive, but uneven p orbitals, which aren't counted, often outweigh it.", "At P, a coarser mesh of k-points may change the gradient by up to a quarter, or by 0.04 × 10²¹ V/m² where it is small.", "The remaining notes are on the crystal's structure and ground state.", "The ground state's bands, in r²SCAN, touch or overlap only slightly, and that functional can close a real gap."]}, "run_times": {"this_property": ["r²SCAN single point with electric field gradients (4 atoms, 18,000 k-points): 24 s on 16 vCPUs (Intel Xeon).", "r²SCAN single point with electric field gradients (4 atoms, 6,561 k-points): 27 s on 4 vCPUs (Intel Xeon).", "r²SCAN single point (4 atoms, 3,200 k-points): 13 s on 4 vCPUs (AMD EPYC).", "Together these used 9.1 vCPU-minutes."]}}